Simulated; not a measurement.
{"series": "Wet etching of Ge(OH)₃–NHGeH₃, with 3 further water molecules", "what_changes": "the etchant", "about": "These values are gathered from the members' own records, and the series may have further members that aren't given here. A pair of members is compared in the methods that have both. The methods disagree on it if two put it in opposite orders, each by more than any stated margin, and it's otherwise too close to tell if one is within that margin. Signs are counted likewise. A percentage is null where the mean size is within the margin. Agreement between methods doesn't show that they're right.", "quantities": [{"quantity": "the free-energy barrier at 25 °C, in kJ/mol, as the largest rise from the separate reactants, their complex or an intermediate", "methods_and_checks": ["Each cluster is a free molecule, whose name gives the bond that breaks after a dash, or as atoms 1 and 2 of its SMILES, and one step's rate isn't a film's etch rate. The functionals' values are def2-TZVPD single points by PySCF 2.15.1, in SMD water unless another continuum is named, on B3LYP-D4's structures, which a learned potential proposed, and with B3LYP-D4's vibrations. Any CCSD(T) is Psi4 1.11's DLPNO, with MP2's correction to the basis limit and ωB97M-V's solvation. The separate reactants are the cluster alone, and the etchant with its waters, each at 1 mol/L but for water, which is pure. Every method's barrier is along the path whose top is the lowest found by ωB97M-V, though it may start from a minimum beside that path, and every method's highest free energy is on that same path, which needn't be the lowest by the other methods. These calculations missed their check against measurements. ωB97M-V's barriers are 13 kJ/mol (17%) off on average for molecules in water, and order 49 of 53 clearly different pairs rightly, but its differences are about as far off as the measured ones are large. Against films' etch rates it's 27 kJ/mol (30%) off for Si, Ge and their compounds, and 44 (54%) too low for metals' oxides. It orders only 24 of 35 clear pairs of films rightly, and wrongly makes nitride faster than silica in dilute HF, and Ge slower than Si in H₂O₂.", {"for": ["OH⁻", "H₃O⁺ (hydrolysis)"], "about": "Water's own path also runs in such a bath, so a barrier above water's doesn't mean that this etchant slows the step."}, {"for": ["HF with H₃O⁺", "HCl"], "about": "The etchant's parts start together, and the cost of bringing them together from a dilute bath is left out."}], "members": [{"member": "water", "note": "Associative.", "ωB97M-V": 54.0, "PBE0-D3(BJ)": 49.1, "r²SCAN-D4": 34.1, "LC-ωPBE-D3(BJ)": 56.8, "ωB97M-V in C-PCM": 57.0}, {"member": "OH⁻", "note": "Associative.", "ωB97M-V": 31.9, "PBE0-D3(BJ)": 31.7, "r²SCAN-D4": 27.5, "LC-ωPBE-D3(BJ)": 38.6, "ωB97M-V in C-PCM": 34.9}, {"member": "H₃O⁺ (hydrolysis)", "note": "Associative.", "ωB97M-V": 48.1, "PBE0-D3(BJ)": 43.5, "r²SCAN-D4": 41.4, "LC-ωPBE-D3(BJ)": 44.3, "ωB97M-V in C-PCM": 54.5}, {"member": "HF", "note": "Associative.", "ωB97M-V": 41.6, "PBE0-D3(BJ)": 38.2, "r²SCAN-D4": 41.5, "LC-ωPBE-D3(BJ)": 42.3, "ωB97M-V in C-PCM": 43.4}, {"member": "F⁻", "note": "Associative.", "ωB97M-V": 48.6, "PBE0-D3(BJ)": 44.8, "r²SCAN-D4": 32.3, "LC-ωPBE-D3(BJ)": 54.8, "ωB97M-V in C-PCM": 44.3}, {"member": "HF₂⁻", "note": "Associative.", "ωB97M-V": 32.6, "r²SCAN-D4": 34.1, "LC-ωPBE-D3(BJ)": 39.7}, {"member": "HF with H₃O⁺", "note": "Associative. Its zero leaves out the coming together of HF and H₃O⁺ from a dilute bath, whose free energy is +21 kJ/mol by ωB97M-V at 1 mol/L, from three waters round each.", "ωB97M-V": 56.3, "PBE0-D3(BJ)": 54.7, "r²SCAN-D4": 57.3, "LC-ωPBE-D3(BJ)": 58.5, "ωB97M-V in C-PCM": 61.7}, {"member": "H₃PO₄", "note": "Associative.", "ωB97M-V": 44.6, "PBE0-D3(BJ)": 40.9, "r²SCAN-D4": 44.7, "LC-ωPBE-D3(BJ)": 43.6, "ωB97M-V in C-PCM": 41.9}, {"member": "HCl", "note": "Associative. Its zero leaves out the coming together of Cl⁻ and H₃O⁺ from a dilute bath, whose free energy is +22 kJ/mol by ωB97M-V at 1 mol/L, from three waters round each.", "ωB97M-V": 39.0, "PBE0-D3(BJ)": 42.4, "r²SCAN-D4": 38.7, "LC-ωPBE-D3(BJ)": 39.2, "ωB97M-V in C-PCM": 43.0}, {"member": "H₂O₂, keeping its O–O bond", "note": "Associative.", "ωB97M-V": 53.3, "PBE0-D3(BJ)": 50.5, "r²SCAN-D4": 40.3, "LC-ωPBE-D3(BJ)": 52.6, "ωB97M-V in C-PCM": 64.8}]}, {"quantity": "the path's highest free energy above the separate reactants at 25 °C, in kJ/mol", "methods_and_checks": ["Each cluster is a free molecule, whose name gives the bond that breaks after a dash, or as atoms 1 and 2 of its SMILES, and one step's rate isn't a film's etch rate. The functionals' values are def2-TZVPD single points by PySCF 2.15.1, in SMD water unless another continuum is named, on B3LYP-D4's structures, which a learned potential proposed, and with B3LYP-D4's vibrations. Any CCSD(T) is Psi4 1.11's DLPNO, with MP2's correction to the basis limit and ωB97M-V's solvation. The separate reactants are the cluster alone, and the etchant with its waters, each at 1 mol/L but for water, which is pure. Every method's barrier is along the path whose top is the lowest found by ωB97M-V, though it may start from a minimum beside that path, and every method's highest free energy is on that same path, which needn't be the lowest by the other methods. These calculations missed their check against measurements. ωB97M-V's barriers are 13 kJ/mol (17%) off on average for molecules in water, and order 49 of 53 clearly different pairs rightly, but its differences are about as far off as the measured ones are large. Against films' etch rates it's 27 kJ/mol (30%) off for Si, Ge and their compounds, and 44 (54%) too low for metals' oxides. It orders only 24 of 35 clear pairs of films rightly, and wrongly makes nitride faster than silica in dilute HF, and Ge slower than Si in H₂O₂.", {"for": ["OH⁻", "H₃O⁺ (hydrolysis)"], "about": "Water's own path also runs in such a bath, so a barrier above water's doesn't mean that this etchant slows the step."}, {"for": ["HF with H₃O⁺", "HCl"], "about": "The etchant's parts start together, and the cost of bringing them together from a dilute bath is left out."}], "members": [{"member": "water", "ωB97M-V": 54.0, "PBE0-D3(BJ)": 49.1, "r²SCAN-D4": 34.1, "LC-ωPBE-D3(BJ)": 56.8, "ωB97M-V in C-PCM": 57.0}, {"member": "OH⁻", "ωB97M-V": 31.9, "PBE0-D3(BJ)": 31.7, "r²SCAN-D4": 21.8, "LC-ωPBE-D3(BJ)": 38.6, "ωB97M-V in C-PCM": 26.6}, {"member": "H₃O⁺ (hydrolysis)", "ωB97M-V": 33.1, "PBE0-D3(BJ)": 28.6, "r²SCAN-D4": 22.9, "LC-ωPBE-D3(BJ)": 37.2, "ωB97M-V in C-PCM": 42.6}, {"member": "HF", "ωB97M-V": 12.6, "PBE0-D3(BJ)": 14.0, "r²SCAN-D4": 6.3, "LC-ωPBE-D3(BJ)": 15.3, "ωB97M-V in C-PCM": 24.1}, {"member": "F⁻", "ωB97M-V": 48.6, "PBE0-D3(BJ)": 44.8, "r²SCAN-D4": 32.3, "LC-ωPBE-D3(BJ)": 54.8, "ωB97M-V in C-PCM": 44.3}, {"member": "HF₂⁻", "ωB97M-V": 32.6, "PBE0-D3(BJ)": 33.9, "r²SCAN-D4": 19.1, "LC-ωPBE-D3(BJ)": 39.0}, {"member": "HF with H₃O⁺", "ωB97M-V": 4.3, "PBE0-D3(BJ)": 7.4, "r²SCAN-D4": 1.2, "LC-ωPBE-D3(BJ)": 11.7, "ωB97M-V in C-PCM": 17.5}, {"member": "H₃PO₄", "ωB97M-V": 14.8, "PBE0-D3(BJ)": 13.3, "r²SCAN-D4": 6.7, "LC-ωPBE-D3(BJ)": 18.7, "ωB97M-V in C-PCM": 13.5}, {"member": "HCl", "ωB97M-V": 5.8, "PBE0-D3(BJ)": 10.3, "r²SCAN-D4": 9.0, "LC-ωPBE-D3(BJ)": 11.1, "ωB97M-V in C-PCM": 9.7}, {"member": "H₂O₂, keeping its O–O bond", "ωB97M-V": 50.4, "PBE0-D3(BJ)": 47.9, "r²SCAN-D4": 33.1, "LC-ωPBE-D3(BJ)": 52.6, "ωB97M-V in C-PCM": 64.8}]}, {"quantity": "the free energy of the whole reaction with the neutral reagent, between separate molecules with no explicit water at 25 °C, in kJ/mol", "methods_and_checks": ["Each cluster is a free molecule, whose name gives the bond that breaks after a dash, or as atoms 1 and 2 of its SMILES, and one step's rate isn't a film's etch rate. The functionals' values are def2-TZVPD single points by PySCF 2.15.1, in SMD water unless another continuum is named, on B3LYP-D4's structures, which a learned potential proposed, and with B3LYP-D4's vibrations. Any CCSD(T) is Psi4 1.11's DLPNO, with MP2's correction to the basis limit and ωB97M-V's solvation. The separate reactants are the cluster alone, and the etchant with its waters, each at 1 mol/L but for water, which is pure.", "Against eight measured equilibria, ωB97M-V's net reactions are 28 kJ/mol (109%) too favourable for the four in which HF replaces a borate's OH, and 6 (47%) off on average for the rest.", {"for": ["HF"], "about": "Against the NBS tables (Wagman et al., J. Phys. Chem. Ref. Data 11, Suppl. 2, 1982), ωB97M-V in SMD hydrates a lone HF 14 kJ/mol (43%) too weakly, and a water 4 kJ/mol (16%) too strongly, which by itself makes the side with HF too high."}], "members": [{"member": "water", "ωB97M-V": -14.5, "PBE0-D3(BJ)": -13.8, "r²SCAN-D4": -19.2, "LC-ωPBE-D3(BJ)": -10.8, "CCSD(T)": -12.8, "ωB97M-V in C-PCM": -17.0}, {"member": "HF", "ωB97M-V": -36.4, "PBE0-D3(BJ)": -34.4, "r²SCAN-D4": -42.7, "LC-ωPBE-D3(BJ)": -32.5, "CCSD(T)": -31.4, "ωB97M-V in C-PCM": -36.1}, {"member": "H₃PO₄", "ωB97M-V": -8.3, "PBE0-D3(BJ)": -8.1, "r²SCAN-D4": -11.7, "LC-ωPBE-D3(BJ)": -5.6, "CCSD(T)": -6.6, "ωB97M-V in C-PCM": -9.5}, {"member": "HCl", "ωB97M-V": -40.9, "PBE0-D3(BJ)": -45.2, "r²SCAN-D4": -46.5, "LC-ωPBE-D3(BJ)": -35.7, "CCSD(T)": -37.8, "ωB97M-V in C-PCM": -39.0}, {"member": "H₂O₂, keeping its O–O bond", "ωB97M-V": 6.8, "PBE0-D3(BJ)": 8.3, "r²SCAN-D4": -0.6, "LC-ωPBE-D3(BJ)": 12.7, "CCSD(T)": 6.8, "ωB97M-V in C-PCM": 3.4}], "agreement": {"margin": 4.0, "all methods": {"on_each_member's_sign": {"agree": 4, "disagree": 0, "too_close_to_tell": 1}, "on_each_pair's_order": {"agree": 9, "disagree": 0, "too_close_to_tell": 1}}, "PBE0-D3(BJ) against ωB97M-V": {"on_each_member's_sign": {"agree": 5, "disagree": 0}, "on_each_pair's_order": {"agree": 10, "disagree": 0}, "mean_difference": 0.02, "mean_absolute_difference_as_percent_of_the_mean_size": 8.1, "mean_absolute_difference_in_changes_between_members_as_percent_of_their_mean_size": 11.3}, "r²SCAN-D4 against ωB97M-V": {"on_each_member's_sign": {"agree": 4, "disagree": 0, "too_close_to_tell": 1}, "on_each_pair's_order": {"agree": 9, "disagree": 0, "too_close_to_tell": 1}, "mean_difference": -5.48, "mean_absolute_difference_as_percent_of_the_mean_size": 25.6, "mean_absolute_difference_in_changes_between_members_as_percent_of_their_mean_size": 7.8}, "LC-ωPBE-D3(BJ) against ωB97M-V": {"on_each_member's_sign": {"agree": 5, "disagree": 0}, "on_each_pair's_order": {"agree": 9, "disagree": 0, "too_close_to_tell": 1}, "mean_difference": 4.28, "mean_absolute_difference_as_percent_of_the_mean_size": 20.0, "mean_absolute_difference_in_changes_between_members_as_percent_of_their_mean_size": 6.4}, "CCSD(T) against ωB97M-V": {"on_each_member's_sign": {"agree": 5, "disagree": 0}, "on_each_pair's_order": {"agree": 10, "disagree": 0}, "mean_difference": 2.3, "mean_absolute_difference_as_percent_of_the_mean_size": 10.8, "mean_absolute_difference_in_changes_between_members_as_percent_of_their_mean_size": 9.2}, "ωB97M-V in C-PCM against ωB97M-V": {"on_each_member's_sign": {"agree": 4, "disagree": 0, "too_close_to_tell": 1}, "on_each_pair's_order": {"agree": 9, "disagree": 0, "too_close_to_tell": 1}, "mean_difference": -0.98, "mean_absolute_difference_as_percent_of_the_mean_size": 8.7, "mean_absolute_difference_in_changes_between_members_as_percent_of_their_mean_size": 10.9}}}]}